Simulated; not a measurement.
{"formula": "Y2Cu5Zn5", "space_group": "Pmmm", "property": "plasma frequency and Fermi velocity", "method": {"name": "r²SCAN", "program": "The DFT code and BoltzTraP2 26.3.1", "known_error": "In our tests on 28 metals, its plasma frequencies missed the measured ones by 13% in the median and were mostly too high, most of all in the magnets Fe and FeSn, at 1.7 and 2.6 times the measured."}, "notes": ["BoltzTraP2 interpolated the bands from 1260 irreducible k-points. The sums over the Fermi surface are at 300 K, without spin–orbit coupling. The plasma frequency is Drude's, unscreened. All electrons are taken to have one mean free path λ, which isn't calculated. Correlations that make electrons heavier are left out."], "structure": {"cell": {"a": 4.055, "b": 5.134, "c": 8.947}, "sites": [["Y", "1a", 0, 0, 0], ["Y", "1g", 0, 0.5, 0.5], ["Cu", "1d", 0.5, 0, 0.5], ["Cu", "4v", 0.5, 0.2488, 0.2516], ["Zn", "1f", 0.5, 0.5, 0], ["Zn", "2q", 0, 0, 0.333], ["Zn", "2r", 0, 0.5, 0.1726]], "relaxed_in": "r²SCAN", "starting_structure": "a calculated one from the Alexandria database"}, "values": {"plasma_frequency_eV": 5.24, "rms_fermi_velocity_1e5_m_per_s": 5.76, "resistivity_times_mean_free_path_1e-16_ohm_m2": 11.1, "lowest_plasma_frequency_eV": 4.41, "highest_plasma_frequency_eV": 6.57, "resistivity_times_mean_free_path_along_best_axis_1e-16_ohm_m2": 7.55, "resistivity_times_mean_free_path_along_worst_axis_1e-16_ohm_m2": 15.3}, "ground_state": {"method": "r²SCAN", "program": "dft", "energy_above_hull_meV_per_atom": 42, "magnetic_order": "none"}, "notes_on_the_results": {"notes": ["The plasma frequency is 6.57 eV along a, 4.46 along c and 4.41 along b, with a root mean square of 5.24. On their own k-mesh, these sums have 0.49 states per eV and atom at the Fermi level.", "The resistivity times λ is 7.55 × 10⁻¹⁶ Ω m² along a, 13.7 along b and 15.3 along c, with a harmonic mean of 11.1.", "The remaining notes are on the crystal's structure and ground state.", "Another structure of this formula, one built by analogy with a form of La₂Cu₅Zn₅, in space group Pmmm too but with its atoms arranged differently, lies 42 meV per atom below the crystal."]}, "run_times": {"this_property": ["r²SCAN single point with band energies, 8 runs (12 atoms, 252 k-points): from 11 s (bands at 80 k-points) to 33 s (bands at 320 k-points) on 16 vCPUs (Intel Xeon), summing to 3.0 min.", "BoltzTraP2, band interpolation and Boltzmann transport, 4 runs (12 atoms, 8 bands): from 7 s (80 irreducible k-points) to 14 s (1,260 irreducible k-points) on 4 vCPUs (Intel Xeon), summing to 39 s.", "Together these used 51 vCPU-minutes."]}}